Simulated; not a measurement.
{"formula": "MgO", "space_group": "R-3m", "property": "electric field gradients and quadrupole couplings", "method": {"name": "r²SCAN", "program": "dft", "known_error": "In our tests on 74 crystals, 83 quadrupole couplings of various elements lay typically 10% from the measured ones, and within 25% four times in five, though small ones can be far off."}, "notes": ["The gradients are for atoms at rest. Vzz is the tensor's principal value of largest size. A coupling is the size of eQVzz/h, for the isotope's tabulated quadrupole moment Q (Stone, IAEA, INDC(NDS)-0833, 2021). A site's number counts its element's sites in the structure's order.", "The remaining notes are on the crystal's structure and ground state.", "The gap in r²SCAN is typically 20 to 30% too narrow, by our tests."], "structure": {"cell": {"a": 2.961, "c": 59.244}, "sites": [["Mg", "3a", 0, 0, 0], ["Mg", "3b", 0, 0, 0.5], ["Mg", "6c", 0, 0, 0.0846], ["Mg", "6c", 0, 0, 0.2077], ["Mg", "6c", 0, 0, 0.3756], ["O", "6c", 0, 0, 0.1461], ["O", "6c", 0, 0, 0.2692], ["O", "6c", 0, 0, 0.3129], ["O", "6c", 0, 0, 0.4385]], "relaxed_in": "r²SCAN", "starting_structure": "a calculated one from the Alexandria database"}, "values": {"sites": {"Mg1": {"Vzz_1e21_V_per_m2": 0.014, "asymmetry": 0.0, "Vzz_axis": "along c", "isotope": "25Mg", "quadrupole_coupling_size_MHz": 0.07, "highest_NQR_line_MHz": 0.021}, "Mg2": {"Vzz_1e21_V_per_m2": -0.044, "asymmetry": 0.0, "Vzz_axis": "along c", "isotope": "25Mg", "quadrupole_coupling_size_MHz": 0.211, "highest_NQR_line_MHz": 0.063}, "Mg3": {"Vzz_1e21_V_per_m2": -0.014, "asymmetry": 0.0, "Vzz_axis": "along c", "isotope": "25Mg", "quadrupole_coupling_size_MHz": 0.068, "highest_NQR_line_MHz": 0.02}, "Mg4": {"Vzz_1e21_V_per_m2": -0.042, "asymmetry": 0.0, "Vzz_axis": "along c", "isotope": "25Mg", "quadrupole_coupling_size_MHz": 0.203, "highest_NQR_line_MHz": 0.061}, "Mg5": {"Vzz_1e21_V_per_m2": -0.84, "asymmetry": 0.0, "Vzz_axis": "along c", "isotope": "25Mg", "quadrupole_coupling_size_MHz": 4.06, "highest_NQR_line_MHz": 1.22}, "O1": {"Vzz_1e21_V_per_m2": 0.144, "asymmetry": 0.0, "isotope": "17O", "quadrupole_coupling_size_MHz": 0.089, "highest_NQR_line_MHz": 0.027}, "O2": {"Vzz_1e21_V_per_m2": -1.06, "asymmetry": 0.0, "isotope": "17O", "quadrupole_coupling_size_MHz": 0.656, "highest_NQR_line_MHz": 0.197}, "O3": {"Vzz_1e21_V_per_m2": -1.05, "asymmetry": 0.0, "isotope": "17O", "quadrupole_coupling_size_MHz": 0.647, "highest_NQR_line_MHz": 0.194}, "O4": {"Vzz_1e21_V_per_m2": 0.16, "asymmetry": 0.0, "isotope": "17O", "quadrupole_coupling_size_MHz": 0.099, "highest_NQR_line_MHz": 0.03}}}, "ground_state": {"method": "r²SCAN", "program": "dft", "energy_above_hull_meV_per_atom": 66, "magnetic_order": "none"}, "notes_on_the_results": {"notes": ["The remaining notes are on the crystal's structure and ground state.", "The crystal lies 66 meV per atom above another structure of this formula, a measured one (COD 9006768) in space group Fm-3m."]}, "run_times": {"this_property": ["r²SCAN single point with electric field gradients (16 atoms, 361 k-points): 11 s on 4 vCPUs (AMD EPYC)."]}}